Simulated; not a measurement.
{"formula": "CaMgSi", "space_group": "Pnma", "property": "relaxed structure and ground state", "method": {"name": "r²SCANh", "program": "dft", "in_general": "The crystal is relaxed with density functional theory in a plane-wave PAW code, using r²SCANh, a hybrid of r²SCAN with a tenth of exact exchange, with spin. DFT starts from a learned potential's guess (PET-MAD or PET-OMat) where that lies near the starting structure, and from the starting structure too where the guess goes far. A few collinear magnetic orders are tried wherever a moment survives, and the relaxation keeps the starting symmetry unless such an order lowers it. All this is at 0 K, for perfectly ordered crystals, without zero-point energy, spin–orbit coupling, a Hubbard U or long-range dispersion forces. Here r²SCAN relaxes each crystal first and searches its magnetic orders. r²SCANh then relaxes it again on a coarser k-mesh, and its energy is corrected to the usual mesh by the change that r²SCAN shows between the two. That leaves an error of about 2 meV per atom in an insulator, and up to 20 in a metal. Where both functionals give a crystal no moments and a gap of over 0.15 eV, and r²SCAN shows that the coarser mesh displaces its structure, that is corrected in the same way."}, "structure": {"cell": {"a": 7.468, "b": 4.432, "c": 8.262}, "sites": [["Ca", "4c", 0.0188, 0.25, 0.1815], ["Mg", "4c", 0.1437, 0.25, 0.5641], ["Si", "4c", 0.2714, 0.25, 0.8862]], "relaxed_in": "r²SCANh", "starting_structure": "a measured one from the Crystallography Open Database", "before_relaxation": {"space_group": "Pnma", "cell": {"a": 7.475, "b": 4.427, "c": 8.315}, "sites": [["Ca", "4c", 0.0194, 0.25, 0.1808], ["Mg", "4c", 0.1442, 0.25, 0.5638], ["Si", "4c", 0.2707, 0.25, 0.8856]]}}, "values": {"volume_Å3_per_atom": 22.79, "density_g_per_cm3": 2.25, "formation_energy_eV_per_atom": -0.507, "band_gap_eV": 0.48, "least_direct_gap_eV": 0.49, "magnetic_order": "none"}, "measured": ["Measured at an unlisted temperature: a = 7.475 Å, b = 4.427 Å and c = 8.315 Å (Whalen et al., Chemistry of Materials, 2010; COD 4000954). The relaxed volume is 0.6% smaller. In the measured cell, the relaxed fractional coordinates put every atom within 0.01 Å of its measured place."], "notes_on_the_results": {"notes": ["Relaxed CaMgSi: space group Pnma, 12 atoms in the primitive cell, 22.79 Å³ per atom, 2.25 g/cm³", "Neighbours: Ca has 5 Si (1 at 3.08, 2 at 3.15 and 2 at 3.20 Å), 6 Mg at 3.29 to 3.49 Å and 2 Ca at 3.74 Å. Mg has 4 Si (2 at 2.73, 1 at 2.81 and 1 at 2.83 Å), 2 Mg at 3.26 Å and 6 Ca at 3.29 to 3.49 Å. Si has 4 Mg (2 at 2.73, 1 at 2.81 and 1 at 2.83 Å) and 5 Ca (1 at 3.08, 2 at 3.15 and 2 at 3.20 Å).", "Formation energy: −0.507 eV per atom, from fcc Ca (space group Fm-3m), hcp Mg (space group P6_3/mmc) and Si (space group Fd-3m).", "Magnetism: no moments.", "r²SCAN had relaxed the crystal to 22.80 Å³ per atom.", "Band gap (r²SCANh): 0.48 eV, indirect, from Γ to the zone-boundary point k = (0, 0.5, 0.5). The least direct gap is 0.49 eV, at Γ. On this structure r²SCAN's gap is 0.15 eV, and direct. Here k is in the reciprocal axes of the conventional cell."]}, "run_times": {"this_calculation": ["r²SCAN single point, 6 runs (12 atoms): from 6 s (54 k-points, light settings) to 21 s (192 k-points) on 4 vCPUs, summing to 66 s.", "r²SCAN relaxation (12 atoms, 72 k-points, 5 steps): 7 s on 16 vCPUs (AMD EPYC).", "r²SCANh relaxation (12 atoms, 45 k-points, 3 steps): 34 s on 16 vCPUs (Intel Xeon).", "r²SCAN single point with band energies (12 atoms, 90 k-points, bands at 120 k-points): 8 s on 16 vCPUs (AMD EPYC).", "r²SCAN single point with band energies (12 atoms, 90 k-points, bands at 32 k-points): 23 s on 4 vCPUs (Intel Xeon).", "r²SCANh single point (12 atoms, 54 k-points): 19 s on 16 vCPUs (Intel Xeon).", "r²SCANh single point with band energies, 3 runs (12 atoms, 54 k-points): from 20 s (bands at 4 k-points) to 56 s (bands at 2 k-points) on 16 vCPUs, summing to 2.0 min.", "Together these used 56 vCPU-minutes."]}}